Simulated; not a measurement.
{"formula": "GeB4O7", "space_group": "Pmn2_1", "property": "Pockels effect", "method": {"name": "r²SCAN perturbation theory for χ⁽²⁾, the Raman tensors, the Born charges and the vibrations at Γ, in a clamped cell at 0 K and at low optical frequency", "program": "The DFT code, with our own scripts for combining those by Veithen, Gonze and Ghosez's formula", "known_error": "In our tests on ten bulk crystals with gaps over 1.5 eV in r²SCAN, a main entry was typically 16% from the measured one and 0.6 to 1.3 times it, but three or four times off against films of AlN and GaN, and other entries were rougher."}, "notes": ["r is in Voigt's notation, with x, y and z along a, b and c. Symmetry gives the entries that aren't listed, and all change sign in the inverted crystal.", "Each largest value is over all polarisations of the light and directions of the field. The field's sense, which isn't given, is the one that makes r positive, and its parts' signs follow that.", "A field E changes the refractive index n by −n³rE/2.", "A direction in square brackets is a lattice vector's.", "The remaining notes are on the crystal's structure and ground state.", "The gap in r²SCAN is typically 20 to 30% too narrow, by our tests."], "structure": {"cell": {"a": 10.705, "b": 4.404, "c": 4.212}, "sites": [["Ge", "2a", 0, 0.1745, 0], ["B", "4b", 0.1227, 0.6724, 0.3801], ["B", "4b", 0.2496, 0.8264, 0.8468], ["O", "2a", 0, 0.7861, 0.2727], ["O", "4b", 0.135, 0.3509, 0.2941], ["O", "4b", 0.1413, 0.7128, 0.7086], ["O", "4b", 0.2215, 0.8655, 0.2027]], "relaxed_in": "r²SCAN", "starting_structure": "a calculated one from the Alexandria database"}, "values": {"largest_r_pm_per_V": 4.61, "largest_n3r_pm_per_V": 30.0, "largest_n3r_over_the_permittivity_along_the_field_pm_per_V": 2.9, "of_the_largest_r": {"light_polarised": "at θ = 44° from z and φ = 90° from x", "field": "at θ = 54° from z and φ = 90° from x", "electrons_part_pm_per_V": 0.47, "ions_part_pm_per_V": 4.14, "clamped_permittivity_along_the_field": 11.1, "vibrations_that_give_most": [{"frequency_cm-1": 144, "part_pm_per_V": 2.4, "kinetic_energy": "66% on Ge and 25% on O"}, {"frequency_cm-1": 202, "part_pm_per_V": 1.4, "kinetic_energy": "65% on Ge and 26% on O"}]}, "of_the_largest_n3r_over_the_permittivity": {"light_polarised": "along [011]", "field": "at θ = 33° from z and φ = 90° from x", "refractive_index": 1.868, "r_pm_per_V": 4.28, "electrons_part_pm_per_V": 0.38, "ions_part_pm_per_V": 3.9, "clamped_permittivity_along_the_field": 9.64, "vibrations_that_give_most": [{"frequency_cm-1": 202, "part_pm_per_V": 1.96, "kinetic_energy": "65% on Ge and 26% on O"}, {"frequency_cm-1": 144, "part_pm_per_V": 1.61, "kinetic_energy": "66% on Ge and 25% on O"}]}, "r_pm_per_V": {"r42": 3.73, "r33": 2.97, "r51": 2.59, "r13": 2.53, "r23": 2.44}, "electrons_parts_pm_per_V": {"r42": 0.54, "r33": -0.36, "r51": 0.41, "r13": 0.39, "r23": 0.52}, "ions_parts_pm_per_V": {"r42": 3.19, "r33": 3.33, "r51": 2.18, "r13": 2.14, "r23": 1.91}, "refractive_indices_for_light_polarised": {"along a": 1.894, "along b": 1.887, "along c": 1.847}}, "ground_state": {"method": "r²SCAN", "program": "dft", "energy_above_hull_meV_per_atom": 33, "magnetic_order": "none"}, "notes_on_the_results": {"notes": ["The electrons' response keeps r²SCAN's own gap, which is about 4.7 eV on its k-mesh, though a mesh can miss the band edges. The cell is clamped, as above its acoustic resonances, so the part that a piezoelectric strain adds is left out.", "The product n³r is largest for about the same light and field as r."]}, "run_times": {"this_property": ["r²SCAN DFPT Raman tensors and χ⁽²⁾ with their ground state (24 atoms, 32 k-points, 50-point k-mesh for the density and further k-points of its own for the field's response): 75 s on 16 vCPUs (Intel Xeon).", "r²SCAN DFPT Γ-point phonons, permittivity and Born charges with their ground state (24 atoms, 60 k-points, further k-points of its own for the field's response): 32 s on 16 vCPUs (AMD EPYC).", "Together these used 29 vCPU-minutes."]}}